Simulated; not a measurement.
{"formula": "BaSb2Cl12", "space_group": "P1", "property": "orbital make-up of the electronic states", "method": {"name": "r²SCAN+rVV10, with Löwdin's projections of the states", "program": "our DFT code", "known_error": "In our tests on 61 crystals, our DFT code and VASP agreed within 0.05 eV on a centre and 1 point on a share nine times in ten, but another choice of orbitals often changes a share by 10 to 60% of itself, and typically moves a centre by 0.1 eV, or by 0.3 for an early metal's d and 0.7 for a metal's p."}, "notes": ["Our DFT code projects the states on free atoms' orbitals, made orthogonal by Löwdin's method, and our own script averages over energy, so counts and shares are approximate.", "A shell's centre is the mean energy of the middle 80% of its filled states, over all its element's atoms, and its marks are the means around their 10% and 90% points. Its count includes its share of the bonds, so a formally empty shell has one too.", "Energies are from the valence-band top, and states are counted down to −17 eV. A shell may have gaps between its marks, so its centre is a mean and needn't be a level. Weight in a distant band can pull a mark far out, and the centre too.", "The shares of the highest filled and the lowest empty state are means over any states that are degenerate with them. Those within 0.3 eV can differ, since a flatter band nearby can outweigh that state.", "The rest of the states lies in shells that aren't named, such as most elements' outer s, or in no orbital, as between the atoms. Most metals' empty p shells aren't projected on, so their neighbours' counts and shares take in part of that weight.", "The empty d shell of Ba is projected on for the shares, and not for the counts.", "The d shell of Ba is wide enough to take in part of the neighbours' states, so its weight in the filled states can be too high.", "These states are calculated without spin–orbit coupling, which would split Ba 5p and Sb 5p.", "The remaining notes are on the crystal's structure and ground state.", "The gap of a halide in r²SCAN+rVV10 is typically 25 to 35% too narrow, by our tests."], "caution": "The crystal's structure or ground state is in some doubt; see the notes after the results.", "values": {"filled_shells": {"Ba 5p": {"electrons_per_atom": 6.0, "centre_eV": -11.53, "lower_mark_eV": -11.7, "upper_mark_eV": -11.5}, "Sb 5s": {"electrons_per_atom": 1.3, "centre_eV": -10.41, "lower_mark_eV": -15.9, "upper_mark_eV": -7.9}, "Sb 5p": {"electrons_per_atom": 2.2, "centre_eV": null, "lower_mark_eV": null, "upper_mark_eV": -3.9}, "Cl 3p": {"electrons_per_atom": 5.4, "centre_eV": -1.79, "lower_mark_eV": -4.2, "upper_mark_eV": -0.5}}, "shares_within_0.3_eV_of_the_valence_band_top_percent": {"Cl 3p": 99, "the rest": 1}, "shares_within_0.3_eV_of_the_conduction_band_bottom_percent": {"Cl 3p": 61, "Sb 5s": 32, "Sb 5p": 2, "Ba 5d": 1, "the rest": 4}, "shares_of_the_highest_filled_state_percent": {"Cl 3p": 99}, "shares_of_the_lowest_empty_state_percent": {"Cl 3p": 58, "Sb 5s": 32, "Ba 5d": 2, "Sb 5p": 1, "the rest": 7}}, "structure": {"cell": {"a": 6.121, "b": 6.614, "c": 11.86, "alpha": 88.56, "beta": 78.31, "gamma": 64.07}, "sites": [["Ba", "1a", 0, 0, 0], ["Sb", "1a", 0.0271, 0.3914, 0.6922], ["Sb", "1a", 0.7293, 0.6287, 0.2298], ["Cl", "1a", -0.0246, 0.101, 0.6104], ["Cl", "1a", 0.0567, 0.4671, 0.0559], ["Cl", "1a", 0.0774, 0.6838, 0.7907], ["Cl", "1a", 0.3225, 0.1216, 0.8001], ["Cl", "1a", 0.3991, 0.8176, 0.3829], ["Cl", "1a", 0.3638, 0.3505, 0.5449], ["Cl", "1a", 0.509, 0.9149, 0.095], ["Cl", "1a", 0.5431, 0.4066, 0.1731], ["Cl", "1a", 0.7017, 0.4182, 0.8614], ["Cl", "1a", 0.7296, 0.6725, 0.6086], ["Cl", "1a", 0.9167, 0.8673, 0.2607], ["Cl", "1a", 0.9682, 0.3446, 0.334]], "relaxed_in": "r²SCAN+rVV10", "starting_structure": "a calculated one from the Open Quantum Materials Database"}, "ground_state": {"method": "r²SCAN+rVV10", "program": "our DFT code", "energy_above_hull_meV_per_atom": 3, "magnetic_order": "none"}, "notes_on_the_results": {"notes": ["Part of Sb 5p lies far down, among the s bands, which pull its lower mark down to −14.7 eV, and can pull its centre too, which comes out at −7.33 eV, so neither is given as a value.", "The highest energy at which Ba 5p holds most of the states is −11.44 eV, and the next band begins 2.80 eV above that.", "The remaining notes are on the crystal's structure and ground state.", "The crystal's relaxation moved far from the starting structure."]}, "run_times": {"this_property": ["Our DFT code, r²SCAN+rVV10 single point with density of states, 2 runs (15 atoms, 75 k-points, 550-point k-mesh for the density of states): 2.9 to 3.1 min each on 16 vCPUs (Intel Xeon).", "Of these, the runs added for the analysis of the shells (methods run: r²SCAN+rVV10) used 46 vCPU-minutes.", "Of these, the runs added for the analysis of the band edges (methods run: r²SCAN+rVV10) used 50 vCPU-minutes.", "A calculation may also rest on runs that weren't added for it."]}}